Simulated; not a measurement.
{"formula": "Sc5PdAl4", "space_group": "P4/mmm", "property": "orbital make-up of the electronic states", "method": {"name": "r²SCAN, with Löwdin's projections of the states", "program": "our DFT code", "known_error": "In our tests on 61 crystals, our DFT code and VASP agreed within 0.05 eV on a centre and 1 point on a share nine times in ten, but another choice of orbitals often changes a share by 10 to 60% of itself, and typically moves a centre by 0.1 eV, or by 0.3 for an early metal's d and 0.7 for a metal's p."}, "notes": ["Our DFT code projects the states on free atoms' orbitals, made orthogonal by Löwdin's method, and our own script averages over energy, so counts and shares are approximate.", "A shell's centre is the mean energy of the middle 80% of its filled states, over all its element's atoms, and its marks are the means around their 10% and 90% points. Its count includes its share of the bonds, so a formally empty shell has one too.", "Energies are from the Fermi level, and states are counted down to −12 eV, or −17 for Sc 3d and Al 3p. A shell may have gaps between its marks, so its centre is a mean and needn't be a level. Weight in a distant band can pull a mark far out, and the centre too.", "Densities of states are of both spins, and are converged to about 5%, except beside narrow peaks and in dips. Those at the Fermi level are averaged over about 0.1 eV, so beside a steep edge they take in its tail.", "The rest of the states lies in shells that aren't named, such as most elements' outer s, or in no orbital, as between the atoms. Most metals' empty p shells aren't projected on, so their neighbours' counts and shares take in part of that weight.", "The d shell of Sc is wide enough to take in part of the neighbours' states, so its weight in the filled states and at the Fermi level can be too high."], "structure": {"cell": {"a": 3.369, "c": 16.683}, "sites": [["Sc", "1a", 0, 0, 0], ["Sc", "2g", 0, 0, 0.202], ["Sc", "2g", 0, 0, 0.4056], ["Pd", "1d", 0.5, 0.5, 0.5], ["Al", "2h", 0.5, 0.5, 0.1009], ["Al", "2h", 0.5, 0.5, 0.3032]], "relaxed_in": "r²SCAN", "starting_structure": "a calculated one from the Alexandria database"}, "values": {"filled_shells": {"Sc 3d": {"electrons_per_atom": 1.9, "centre_eV": -1.98, "lower_mark_eV": -4.8, "upper_mark_eV": -0.4}, "Pd 4d": {"electrons_per_atom": 9.3, "centre_eV": -3.71, "lower_mark_eV": -4.4, "upper_mark_eV": -2.6}, "Al 3p": {"electrons_per_atom": 2.4, "centre_eV": -2.7, "lower_mark_eV": -5.8, "upper_mark_eV": -1.0}}, "states_at_the_fermi_level_per_eV_per_atom": 0.38, "mean_states_per_eV_per_atom_in_ranges_from_the_fermi_level": {"−1.5 to 0 eV": 0.48, "−0.3 to 0 eV": 0.4, "0 to 0.3 eV": 0.4, "0 to 1.5 eV": 1.07}, "shares_at_the_fermi_level_percent": {"Sc 3d": 66, "Al 3p": 14, "Pd 4d": 5, "the rest": 15}, "states_at_the_fermi_level_per_eV_per_atom_of_its_element": {"Sc 3d": 0.5, "Pd 4d": 0.18, "Al 3p": 0.14}}, "ground_state": {"method": "r²SCAN", "program": "our DFT code", "energy_above_hull_meV_per_atom": 19, "magnetic_order": "none"}, "notes_on_the_results": {"notes": ["Within 1.5 eV of the Fermi level the density of states, per eV and atom and averaged over about 0.1 eV, is highest (1.58) at +1.15 eV. Within 1.5 eV of the Fermi level it is lowest (0.35) at +0.10 eV."]}, "run_times": {"this_property": ["Our DFT code, r²SCAN single point with density of states (10 atoms, 363 k-points, 1,444-point k-mesh for the density of states): 12 s on 16 vCPUs (AMD EPYC)."]}}